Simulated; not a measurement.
{"formula": "Ca2Cu2Ag", "space_group": "P4/mbm", "property": "Bader charges", "method": {"name": "r²SCAN, with Bader's analysis of the density", "program": "our DFT code", "known_error": "In our tests on over 100 crystals, our DFT code's and VASP's mean charges of an element differed by 0.01 e in the median, and by about 0.3 e at most, in perchlorates, where our DFT code's match a calculation with all the electrons."}, "notes": ["A Bader charge is not an oxidation state: in a salt it's usually smaller, and in an alloy it also counts how the atoms share the space.", "Our own script averages the atoms' charges, and gives any maximum of the density on a bond between two like atoms of a non-metal or metalloid to those atoms.", "Electrons between the atoms, as in an electride, count as an atom's unless the density has a maximum there."], "values": {"mean_charges_e": {"Ca": 1.34, "Cu": -0.91, "Ag": -0.87}, "mean_basin_volumes_Å3": {"Ca": 14.5, "Cu": 23.8, "Ag": 30.5}}, "structure": {"cell": {"a": 7.274, "c": 4.048}, "sites": [["Ca", "4g", 0.1802, 0.6802, 0], ["Cu", "4h", 0.3832, 0.8832, 0.5], ["Ag", "2b", 0, 0, 0.5]], "relaxed_in": "r²SCAN", "starting_structure": "a calculated one from the Alexandria database"}, "ground_state": {"method": "r²SCAN", "program": "our DFT code", "energy_above_hull_meV_per_atom": 82, "magnetic_order": "none"}, "run_times": {"this_property": ["Our DFT code, r²SCAN single point with Bader charges (10 atoms, 400 k-points): 18 s on 4 vCPUs (AMD EPYC)."]}}